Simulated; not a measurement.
{"formula": "BaLa2O4", "space_group": "Pnma", "property": "core-level binding energy in X-ray photoemission", "of": {"line": "La 3d5/2"}, "method": {"name": "HSE06 without the valence electrons' spin–orbit coupling, with a core electron taken out of one atom in a supercell of 84 atoms, and the valence electrons relaxed (ΔSCF)", "program": "dft", "known_error": "In our tests without moments, this calculation in HSE06 put 15 measured lines of elements past Ti too low by 0.4 to 2.8 eV, so only differences between one element's crystals should be set against measurements."}, "notes": ["The hole leaves the supercell charged. The DFT code adds 0.42 eV for its periodic images, with the electrons' permittivity of 4.1 to 4.3 that it gives in r²SCAN.", "Counted from the valence band's top, an energy tells as much of that top as of the atom's charge, and a spectrum that is counted from the Fermi level would lie higher.", "A real line of La is often split, since a hole can change the filling of the f shell or couple to it, and this gives only one energy for it.", "The sites of La are numbered as the structure lists them, and a value without a site is the mean over its atoms.", "The energies are the calculation's own, with no measured line to set their scale. In the supercell, the DFT code's search for a lower state of the electrons was off. Satellites, vibrations and surfaces are left out.", "The remaining notes are on the crystal's structure and ground state.", "The gap in r²SCAN is typically 20 to 30% too narrow, by our tests."], "caution": "The crystal's structure or ground state is in some doubt; see the notes after the results.", "structure": {"cell": {"a": 10.715, "b": 3.703, "c": 12.652}, "sites": [["Ba", "4c", 0.2508, 0.25, 0.1456], ["La", "4c", 0.0733, 0.25, 0.8851], ["La", "4c", 0.0844, 0.25, 0.3886], ["O", "4c", 0.0684, 0.25, 0.5778], ["O", "4c", 0.2852, 0.25, 0.8219], ["O", "4c", 0.3726, 0.25, 0.5164], ["O", "4c", 0.4915, 0.25, 0.2837]], "relaxed_in": "r²SCAN", "starting_structure": "a calculated one from the Materials Project"}, "values": {"binding_energy_from_the_valence_band_top_eV": 826.57, "binding_energy_from_the_valence_band_top_by_site_eV": {"La1": 826.45, "La2": 826.68}, "counted_from": "the valence band's top"}, "ground_state": {"method": "r²SCAN", "program": "dft", "energy_above_hull_meV_per_atom": 0, "magnetic_order": "none"}, "notes_on_the_results": {"notes": ["The same calculation in plain r²SCAN gives a mean of 828.97 eV. Part of that difference is the core's own, and alike in all of the element's crystals.", "The remaining notes are on the crystal's structure and ground state.", "Learned potentials relaxed some other structures of this formula and put them higher, and DFT didn't calculate them, so one may still be lower."]}, "run_times": {"this_property": ["HSE06 single point (28 atoms, 12 k-points): 32 s on 16 vCPUs (AMD EPYC).", "r²SCAN DFPT permittivity and Born charges with their ground state (28 atoms, 20 k-points, further k-points of its own for the field's response): 27 s on 16 vCPUs (AMD EPYC).", "pydefect, image-charge correction: 2 s on 4 vCPUs (Intel Xeon).", "HSE06 ΔSCF core-level binding energy from a ground state and a spin-polarised core-hole run, 2 runs (84 atoms, 4 k-points): 78 to 91 min each on 32 vCPUs (Intel Xeon).", "r²SCAN single point (28 atoms, 12 k-points): 16 s on 4 vCPUs (AMD EPYC).", "r²SCAN ΔSCF core-level binding energy from a ground state and a spin-polarised core-hole run, 2 runs (84 atoms, 4 k-points): 2.7 to 3.8 min each on 16 vCPUs.", "Together these used 92 vCPU-hours."]}}